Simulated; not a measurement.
{"formula": "V6AlSn", "space_group": "Pm-3", "property": "magnetic ground state among collinear orders", "method": {"name": "r²SCAN", "program": "dft", "known_error": "On metals of V to Ni other than oxides and halides in our tests, it told rightly whether a magnet has a net moment or is an antiferromagnet in 82 of 96, made strong magnets' net moments 14% too large on average, and gave moments to 13 of 22 that have no magnetic order. Its competing phases and elements may have used any of our builds. Put on one zero, their energies agreed within 0.13 meV per atom in nine of ten, but about one magnetic run in fifty ended in another state."}, "notes": ["The moments are spins alone, and a site's is that within a sphere whose radius is about 0.4 of its atom's shortest bond.", "The values with spin–orbit coupling rest on a further run, with no atom moved and the spins started along c. All the others leave it out.", "Plain r²SCAN's moments in the antiferromagnetic metals that we tested were about right where the measured ones are large, but 1 to 2 μB too high where those are about 2 μB or less. Plain r²SCAN also gives moments, small or large, to many metals that have no magnetic order."], "caution": "Some of these results are doubtful; see the notes after them.", "structure": {"cell": {"a": 4.94}, "sites": [["V", "6f", 0.2429, 0, 0.5], ["Al", "1a", 0, 0, 0], ["Sn", "1b", 0.5, 0.5, 0.5]], "relaxed_in": "r²SCAN", "starting_structure": "a calculated one from the Materials Project"}, "values": {"magnetic_order": "antiferromagnetic", "kind_of_order_is_decided_in_this_method": true, "net_moment_μB_per_formula_unit": 0.0, "site_moments_μB": {"V": [1.32, -1.32]}, "with_spin_orbit": {"sizes_of_spin_moments_μB": {"V": 1.32}}, "without_it_on_the_same_k_points": {"sizes_of_spin_moments_μB": {"V": 1.32}}, "list_of_orders": [{"order": "the ground state's order (spins opposed in all of the V–V pairs at 2.40 Å and all at 2.54 Å)", "energy_meV_per_magnetic_atom": -42}, {"order": "spins opposed in 1/3 of the V–V pairs at 2.40 Å and 2/3 at 2.54 Å (0.5 to 1.2 μB on V)", "energy_meV_per_magnetic_atom": -12.6}, {"order": "parallel spins (0.3 μB on V)", "energy_meV_per_magnetic_atom": 0}, {"order": "spins opposed in all of the V–V pairs at 2.40 Å and none at 2.54 Å (0.7 μB on V)", "energy_meV_per_magnetic_atom": 0.2}]}, "ground_state": {"method": "r²SCAN", "program": "dft", "energy_above_hull_meV_per_atom": 59}, "notes_on_the_results": {"notes": ["By their coarse meshes of k-points, the list's energies can be several meV off.", "Spins are opposed in all of the V–V pairs at 2.40 Å and in all at 2.54 Å. The spins form alternating (111) layers, 1.5 Å apart.", "This is the lowest state found from 17 collinear starts. The list's distances and energies, per V, are from rougher runs with fewer k-points, on one structure close to the final one. With the two compared states relaxed and with the full k-points, this state lies 27 meV per V below parallel spins. The list leaves out further states, from +7.4 up.", "In its magnetic order, a distortion strains the crystal by up to 0.6% and shifts atoms by up to 0.05 Å, which is averaged out in the structure that is given."]}}